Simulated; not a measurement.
{"formula": "V2Ni5Pt5", "space_group": "C2/m", "property": "magnetic ground state among collinear orders", "method": {"name": "r²SCAN", "program": "dft", "known_error": "On metals of V to Ni other than oxides and halides in our tests, it told rightly whether a magnet has a net moment or is an antiferromagnet in 82 of 96, made strong magnets' net moments 14% too large on average, and gave moments to 13 of 22 that have no magnetic order. Its competing phases and elements may have used any of our builds. Put on one zero, their energies agreed within 0.13 meV per atom in nine of ten, but about one magnetic run in fifty ended in another state."}, "notes": ["The moments are spins alone, and a site's is that within a sphere whose radius is about 0.4 of its atom's shortest bond.", "A label such as Ni1 counts that element's sites, in the structure's order.", "The values with spin–orbit coupling rest on a further run, with no atom moved and the spins started along c. All the others leave it out.", "Moments that are too large can reverse the polarisation's sign, as they do in iron.", "In our tests r²SCAN made most magnetic metals' net moments too large, a few by over half. A weak moment can be several times too large, and even a large one may not be real."], "caution": "Some of these results are doubtful; see the notes after them.", "values": {"magnetic_order": "ferrimagnetic", "kind_of_order_is_decided_in_this_method": true, "net_moment_μB_per_formula_unit": 1.06, "magnetisation_T": 0.08, "site_moments_μB": {"V": -0.77, "Ni1": 0.52, "Ni2": 0.56, "Ni3": 0.38, "Pt1": 0.11, "Pt2": 0.12, "Pt3": 0.14}, "spin_polarisation_at_fermi_level_percent": -48, "with_spin_orbit": {"sizes_of_spin_moments_μB": {"V": 0.69, "Ni": {"from": 0.32, "to": 0.53}}, "net_spin_moment_μB_per_formula_unit": 0.92}, "without_it_on_the_same_k_points": {"sizes_of_spin_moments_μB": {"V": 0.81, "Ni": {"from": 0.36, "to": 0.56}}, "net_spin_moment_μB_per_formula_unit": 0.91}, "list_of_orders": [{"order": "the ground state's order (spins opposed in all of the Ni3–V pairs at 2.54 Å, none of the Ni2–Ni2 pairs at 2.60 Å and none at 3.79 Å)", "energy_meV_per_magnetic_atom": 0}, {"order": "spins opposed in half of the Ni3–V pairs at 2.54 Å, half of the Ni2–Ni2 pairs at 2.60 Å and all at 3.79 Å (0.5 μB on V and 0.2 to 0.5 μB on Ni)", "energy_meV_per_magnetic_atom": 7.8}, {"order": "spins opposed in none of the Ni2–Ni2 pairs at 2.60 Å and all at 3.79 Å (0.1 μB on V)", "energy_meV_per_magnetic_atom": 8.2}]}, "structure": {"cell": {"a": 11.291, "b": 3.628, "c": 8.452, "beta": 116.1}, "sites": [["V", "4i", 0.0871, 0, 0.7537], ["Ni", "2a", 0, 0, 0], ["Ni", "4i", 0.1692, 0, 0.5044], ["Ni", "4i", 0.2613, 0, 0.2617], ["Pt", "2d", 0, 0.5, 0.5], ["Pt", "4i", 0.336, 0, 0.0003], ["Pt", "4i", 0.4124, 0, 0.7436]], "relaxed_in": "r²SCAN", "starting_structure": "a calculated one from the Alexandria database"}, "ground_state": {"method": "r²SCAN", "program": "dft", "energy_above_hull_meV_per_atom": 51}, "notes_on_the_results": {"notes": ["By their coarse meshes of k-points, the list's energies can be several meV off.", "The polarisation is averaged over about 0.1 eV, and is negative since it favours the minority spin.", "Spins are parallel out to 2.60 Å, and opposed in all of the Ni2–V pairs at 2.65 Å and in all of the Ni1–V pairs at 2.66 Å. That leaves out the Ni atoms with smaller moments.", "This is the lowest state found from 55 collinear starts. The list's distances and energies, per magnetic atom, are from rougher runs with fewer k-points, on the structure relaxed from parallel spins. Some spins of a parallel start turned over by themselves, so there is no relaxed parallel state to compare with. The list leaves out further states, from +12.4 up. The atoms that count as magnetic here are all of the V and 3/5 of the Ni."]}}